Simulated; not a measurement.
{"formula": "Mg5Ni2Ga12", "space_group": "Cmmm", "property": "relaxed structure and formation energy", "method": {"name": "r²SCAN", "program": "dft", "known_error": "On alloys and other crystals with few anions or none in our tests, it missed measured formation enthalpies by 0.05 eV per atom and volumes by 1.5% on average. Its competing phases and elements may have used any of our builds. Put on one zero, their energies agreed within 0.13 meV per atom in nine of ten, but about one magnetic run in fifty ended in another state."}, "notes": ["A learned potential took the relaxation's first steps, and DFT finished it. No distortion of lower symmetry was looked for, except any that an order of spins or orbitals brings, so the crystal may be unstable against one.", "The hull is built from a list of measured and predicted phases of these elements, in the same method. Most of those were relaxed by a learned potential and then loosely by DFT, which in a few left the potential's cell as it was.", "In our tests the cohesive energies of 22 transition metals missed by 0.4 eV per atom on average, and a compound carries its elements' errors in proportion.", "The states at the Fermi level are averaged over about 0.1 eV.", "A label such as Mg1 counts that element's sites, in the structure's order.", "The formation energy is relative to hcp Mg, ferromagnetic fcc Ni and α-Ga.", "Our list of phases has no other structure of this formula, so none was compared."], "structure": {"cell": {"a": 8.428, "b": 12.475, "c": 6.053}, "sites": [["Mg", "2a", 0, 0, 0], ["Mg", "4i", 0, 0.2661, 0], ["Mg", "4j", 0, 0.3214, 0.5], ["Ni", "4h", 0.2697, 0, 0.5], ["Ga", "4j", 0, 0.101, 0.5], ["Ga", "4l", 0, 0.5, 0.2132], ["Ga", "16r", 0.2335, 0.1421, 0.221]], "relaxed_in": "r²SCAN", "before_relaxation": {"source": "a calculated one from the Alexandria database", "space_group": "C2/m", "cell": {"a": 12.517, "b": 8.502, "c": 6.244, "beta": 90.39}, "sites": [["Mg", "2a", 0, 0, 0], ["Mg", "4i", 0.2664, 0, 0.9915], ["Mg", "4i", 0.3227, 0, 0.4936], ["Ni", "4h", 0, 0.2743, 0.5], ["Ga", "4i", 0.102, 0, 0.509], ["Ga", "4i", 0.4977, 0, 0.7887], ["Ga", "8j", 0.1385, 0.2354, 0.7854], ["Ga", "8j", 0.1424, 0.2295, 0.2248]]}}, "values": {"formation_energy_eV_per_atom": -0.162, "energy_above_hull_meV_per_atom": 62, "cohesive_energy_eV_per_atom": 2.9, "band_gap_eV": 0.0, "states_at_fermi_level_per_eV_per_atom": 0.3, "unenhanced_sommerfeld_coefficient_mJ_per_K2_per_mol_of_atoms": 0.71, "density_g_per_cm3": 5.61, "volume_Å3_per_atom": 16.75, "magnetic_order": "none", "dimensions_of_bonding": 3, "is_polar": false, "nearest_neighbours_Å": {"Ni–Ga": 2.47, "Ga–Ga": 2.52, "Mg–Ga": 2.75}, "neighbours": {"Mg1": "12 Ga (8 at 2.97 and 4 at 3.28 Å) and 2 Mg at 3.32 Å", "Mg2": "10 Ga (4 at 2.84, 4 at 2.85 and 2 at 3.19 Å) and 3 Mg (2 at 3.10 and 1 at 3.32 Å)", "Mg3": "7 Ga (1 at 2.75, 2 at 2.82 and 4 at 2.85 Å), 2 Ni at 2.95 Å and 2 Mg at 3.10 Å", "Ni": "8 Ga (4 at 2.47 and 4 at 2.60 Å) and 2 Mg at 2.95 Å", "Ga1": "5 Ga (1 at 2.52 and 4 at 2.64 Å), 2 Ni at 2.60 Å and 3 Mg (1 at 2.75 and 2 at 3.28 Å)", "Ga2": "5 Ga (1 at 2.58 and 4 at 2.86 Å), 2 Ni at 2.60 Å and 4 Mg (2 at 2.82 and 2 at 3.19 Å)", "Ga3": "1 Ni at 2.47 Å, 4 Ga at 2.64 to 2.86 Å and 4 Mg (1 at 2.84, 2 at 2.85 and 1 at 2.97 Å)"}, "shortest_distances_of_other_pairs_Å": {"Ni–Ni": 3.88}, "lowest_mixture_of_other_formulas": [{"formula": "MgGa2", "space_group": "P6_3/mmc", "share_of_atoms": 0.632, "formation_energy_eV_per_atom": -0.149, "structure_is_from": "the Materials Project"}, {"formula": "Ni2Ga3", "space_group": "P-3m1", "share_of_atoms": 0.263, "formation_energy_eV_per_atom": -0.426, "structure_is_from": "the Materials Project"}, {"formula": "MgGa", "space_group": "Cmcm", "share_of_atoms": 0.105, "formation_energy_eV_per_atom": -0.173, "structure_is_by_analogy": true}], "energy_above_that_mixture_meV_per_atom": 62}, "notes_on_the_results": {"notes": ["The crystal's relaxation began in space group C2/m with 19 atoms in the primitive cell, and ended within 0.03 Å of the higher symmetry of space group Cmmm.", "No lower state came from starting with parallel or opposed spins.", "Its electrons could fill whole bands, but these overlap the next by at least 1.15 eV."]}, "run_times": {"relaxation_and_ground_state": ["The learned potential PET-OMat, first guess at the structure, which DFT may not use (19 atoms): 10 s on 4 vCPUs (AMD EPYC).", "r²SCAN single point, 2 runs (19 atoms): 21 s (96 k-points, light settings) and 44 s (30 k-points, spin-polarised) on 4 vCPUs (Intel Xeon).", "r²SCAN single point, 9 runs: from 5 s (19 atoms, 192 k-points, light settings) to 45 s (38 atoms, 96 k-points, spin-polarised, light settings) on 16 vCPUs, summing to 3.4 min.", "r²SCAN relaxation, 2 runs (19 atoms): 30 s (256 k-points, 4 steps) and 97 s (120 k-points, 8 steps) on 16 vCPUs (Intel Xeon).", "r²SCAN single point with band energies (19 atoms, 160 k-points, bands at 136 k-points): 53 s on 16 vCPUs (Intel Xeon).", "Together these used 1.8 vCPU-hours."]}}